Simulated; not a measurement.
{"formula": "C17H19ClN2O3", "space_group": "C2", "property": "orbital make-up of the electronic states", "method": {"name": "r²SCAN+rVV10, with Löwdin's projections of the states", "program": "our DFT code", "known_error": "In our tests on 61 crystals, our DFT code and VASP agreed within 0.05 eV on a centre and 1 point on a share nine times in ten, but another choice of orbitals often changes a share by 10 to 60% of itself, and typically moves a centre by 0.1 eV, or by 0.3 for an early metal's d and 0.7 for a metal's p."}, "notes": ["Our DFT code projects the states on free atoms' orbitals, made orthogonal by Löwdin's method, and our own script averages over energy, so counts and shares are approximate.", "A shell's centre is the mean energy of the middle 80% of its filled states, over all its element's atoms, and its marks are the means around their 10% and 90% points. Its count includes its share of the bonds, so a formally empty shell has one too.", "Energies are from the valence-band top, and states are counted down to −12 eV. A shell may have gaps between its marks, so its centre is a mean and needn't be a level. Weight in a distant band can pull a mark far out, and the centre too.", "The shares of the highest filled and the lowest empty state are means over any states that are degenerate with them. Those within 0.3 eV can differ, since a flatter band nearby can outweigh that state.", "The rest of the states lies in shells that aren't named, such as most elements' outer s, or in no orbital, as between the atoms.", "The remaining notes are on the crystal's structure and ground state.", "In a crystal of molecules, the gap in r²SCAN+rVV10 was typically 35 to 45% narrower than by G₀W₀ in our tests."], "caution": "Some of these results are doubtful; see the notes after them.", "structure": {"cell": {"a": 14.925, "b": 9.379, "c": 5.316, "beta": 91.89}, "sites": [["C", "2a", 0, 0, 0], ["C", "4c", 0.0269, 0.7755, 0.9], ["C", "4c", 0.0981, 0.9658, 0.6433], ["C", "4c", 0.1061, 0.112, 0.5997], ["C", "4c", 0.1433, 0.8691, 0.4955], ["C", "4c", 0.1596, 0.16, 0.4109], ["C", "4c", 0.189, 0.5251, 0.0563], ["C", "4c", 0.1981, 0.9174, 0.3064], ["C", "4c", 0.2072, 0.0637, 0.265], ["H", "2a", 0, 0.1156, 0], ["H", "4c", 0.0047, 0.3813, 0.1482], ["H", "4c", 0.0509, 0.6869, 0.7922], ["H", "4c", 0.0712, 0.1896, 0.711], ["H", "4c", 0.1373, 0.7554, 0.5258], ["H", "4c", 0.1496, 0.5901, 0.1809], ["H", "4c", 0.1441, 0.4614, 0.9347], ["H", "4c", 0.1646, 0.2732, 0.3744], ["H", "4c", 0.2329, 0.8401, 0.1943], ["H", "4c", 0.2333, 0.4552, 0.1681], ["O", "2a", 0, 0.3194, 0], ["O", "4c", 0.2402, 0.6217, 0.9104], ["N", "4c", 0.0433, 0.9162, 0.8396], ["Cl", "2b", 0, 0.4903, 0.5]], "relaxed_in": "r²SCAN+rVV10", "starting_structure": "a measured one from the Crystallography Open Database"}, "values": {"filled_shells": {"C 2p": {"electrons_per_atom": 2.8, "centre_eV": -5.23, "lower_mark_eV": -9.7, "upper_mark_eV": -1.2}, "H 1s": {"electrons_per_atom": 0.6, "centre_eV": -6.12, "lower_mark_eV": -10.0, "upper_mark_eV": -3.2}, "O 2p": {"electrons_per_atom": 4.4, "centre_eV": -4.32, "lower_mark_eV": -7.8, "upper_mark_eV": -1.1}, "N 2p": {"electrons_per_atom": 3.0, "centre_eV": -7.06, "lower_mark_eV": -11.3, "upper_mark_eV": -3.0}, "Cl 3p": {"electrons_per_atom": 5.7, "centre_eV": -0.91, "lower_mark_eV": -1.4, "upper_mark_eV": -0.8}}, "shares_within_0.3_eV_of_the_valence_band_top_percent": {"C 2p": 67, "O 2p": 22, "N 2p": 7, "H 1s": 2, "Cl 3p": 1, "the rest": 1}, "shares_within_0.3_eV_of_the_conduction_band_bottom_percent": {"C 2p": 76, "N 2p": 16, "O 2p": 3, "H 1s": 1, "the rest": 4}, "shares_of_the_highest_filled_state_percent": {"C 2p": 65, "O 2p": 22, "N 2p": 8, "H 1s": 2, "Cl 3p": 1, "the rest": 1}, "shares_of_the_lowest_empty_state_percent": {"C 2p": 77, "N 2p": 14, "O 2p": 4, "H 1s": 1, "the rest": 4}}, "ground_state": {"method": "r²SCAN+rVV10", "program": "our DFT code", "energy_above_hull_meV_per_atom": 210, "magnetic_order": "none"}, "notes_on_the_results": {"notes": ["What a shell has below the lowest energy that is counted, as in the 2s bands of N, O and F, is left out, so its count can be short. That limit may run through a band here, so the marks and centres of H 1s and N 2p may depend on it.", "The remaining notes are on the crystal's structure and ground state.", "Its volume ends 7% smaller than in the measured structure from which it began. The calculation leaves out thermal and zero-point expansion."]}, "run_times": {"this_property": ["Our DFT code, r²SCAN+rVV10 single point with density of states (42 atoms, 80 k-points, 539-point k-mesh for the density of states): 64 s on 16 vCPUs (AMD EPYC)."]}}